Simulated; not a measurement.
{"formula": "TaNbRhAu", "space_group": "P4mm", "property": "orbital make-up of the electronic states", "method": {"name": "r²SCAN, with Löwdin's projections of the states", "program": "our DFT code", "known_error": "In our tests on 61 crystals, our DFT code and VASP agreed within 0.05 eV on a centre and 1 point on a share nine times in ten, but another choice of orbitals often changes a share by 10 to 60% of itself, and typically moves a centre by 0.1 eV, or by 0.3 for an early metal's d and 0.7 for a metal's p."}, "notes": ["Our DFT code projects the states on free atoms' orbitals, made orthogonal by Löwdin's method, and our own script averages over energy, so counts and shares are approximate.", "A shell's centre is the mean energy of the middle 80% of its filled states, over all its element's atoms, and its marks are the means around their 10% and 90% points. Its count includes its share of the bonds, so a formally empty shell has one too.", "Energies are from the Fermi level, and states are counted down to −12 eV, or −17 for Ta 5d and Nb 4d. A shell may have gaps between its marks, so its centre is a mean and needn't be a level. Weight in a distant band can pull a mark far out, and the centre too.", "Densities of states are of both spins, and are converged to about 5%, except beside narrow peaks and in dips. Those at the Fermi level are averaged over about 0.1 eV, so beside a steep edge they take in its tail.", "The rest of the states lies in shells that aren't named, such as most elements' outer s, or in no orbital, as between the atoms. Most metals' empty p shells aren't projected on, so their neighbours' counts and shares take in part of that weight.", "These states are calculated without spin–orbit coupling, which would split Au 5d and Ta 5d."], "values": {"filled_shells": {"Ta 5d": {"electrons_per_atom": 3.8, "centre_eV": -2.85, "lower_mark_eV": -5.3, "upper_mark_eV": -0.9}, "Nb 4d": {"electrons_per_atom": 4.3, "centre_eV": -2.58, "lower_mark_eV": -5.9, "upper_mark_eV": -0.6}, "Rh 4d": {"electrons_per_atom": 8.3, "centre_eV": -2.92, "lower_mark_eV": -5.3, "upper_mark_eV": -1.1}, "Au 5d": {"electrons_per_atom": 9.5, "centre_eV": -5.53, "lower_mark_eV": -6.5, "upper_mark_eV": -3.1}}, "states_at_the_fermi_level_per_eV_per_atom": 0.7, "mean_states_per_eV_per_atom_in_ranges_from_the_fermi_level": {"−1.5 to 0 eV": 0.73, "−0.3 to 0 eV": 0.53, "0 to 0.3 eV": 0.82, "0 to 1.5 eV": 0.72}, "shares_at_the_fermi_level_percent": {"Nb 4d": 45, "Ta 5d": 20, "Rh 4d": 14, "Au 5d": 4, "the rest": 18}, "states_at_the_fermi_level_per_eV_per_atom_of_its_element": {"Ta 5d": 0.56, "Nb 4d": 1.25, "Rh 4d": 0.38, "Au 5d": 0.1}}, "structure": {"cell": {"a": 3.293, "c": 6.21}, "sites": [["Ta", "1a", 0, 0, 0], ["Nb", "1b", 0.5, 0.5, 0.2874], ["Rh", "1b", 0.5, 0.5, 0.7981], ["Au", "1a", 0, 0, 0.5301]], "relaxed_in": "r²SCAN", "starting_structure": "a calculated one from the Alexandria database"}, "ground_state": {"method": "r²SCAN", "program": "our DFT code", "energy_above_hull_meV_per_atom": 51, "magnetic_order": "none"}, "notes_on_the_results": {"notes": ["Within 1.5 eV of the Fermi level the density of states, per eV and atom and averaged over about 0.1 eV, is highest (1.15) at +0.35 eV. It stays above half of that from −0.08 to +0.93 eV. Within 1.5 eV of the Fermi level it is lowest (0.46) at −0.35 eV."]}, "run_times": {"this_property": ["Our DFT code, r²SCAN single point with density of states (4 atoms, 726 k-points, 4,400-point k-mesh for the density of states): 39 s on 4 vCPUs (AMD EPYC)."]}}